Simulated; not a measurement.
{"material": "amorphous Ge₂₂Sb₂₀S₃₉Se₁₉", "family": "infrared chalcogenide glasses", "design": {"base": "S", "second": "Sb", "second_percent": 20, "third": "Ge", "third_percent": 22, "fourth": "Se", "fourth_percent": 19}, "nominal_atomic_percent": {"Ge": 22.0, "S": 39.0, "Sb": 20.0, "Se": 19.0}, "method": "One cell of this glass, which learned potentials quenched from the melt and DFT then relaxed. One cell's values scatter about the glass's. The melts were cooled under a load, which was chosen to bring six trial glasses near their measured densities. So fast a quench leaves more disorder than a real glass has, and the composition may really crystallise or unmix. VASP then calculated the cells in r²SCAN+rVV10 at one k-point, without spin. A cell counts as relaxed if no force is over 0.15 eV/Å. A learned potential proposes how the ions follow a strain or a field, and directions in which it slides are pinned. That can leave one cell's modulus a fifth too high. The moduli are Voigt's averages, an upper bound. Neighbours are counted within 0.4 Å of the sum of their covalent radii but not across four-membered rings, and their means are over the atoms. The mean bond length averages each kind of bond's median. The formation energy is from the elements' crystals and molecules, whose runs had their own cutoff and k-meshes, with no correction. The electrons' responses are plain r²SCAN's. The spectrum is of independent electrons on a finer mesh, with the empty bands raised by HSE06's shift. Tauc's line is fitted where α is 100,000 to 400,000 per cm. The index is at 1550 nm, from that spectrum alone. The index leaves out the defects' absorption, below the Tauc gap or under 0.25 eV in r²SCAN. A nearly gapless cell's index can be a fifth from the others'.", "check_against_measurements": {"summary": "Against measurements on chalcogenide films and glasses, this method's mean error, and its root-mean-square error in a change, were: density 3% low and 4% (32 cases, and 1 with no value); Young's modulus 14% low and 20% (32 cases); index 7% high and 11% (18 cases); dielectric constant κ 4% high and 24% (8 cases, and 2 with no value); Tauc gap 22% low and 29% (27 cases). Over amorphous materials of all sorts, they were 1% high and 2% for 50 bond lengths, and 1% high and 13% for 53 coordination numbers. Between like materials the Tauc gap did no better than predicting no change. There were too few cases to judge dielectric constant κ. No formation energy or thermal conductivity was compared.", "properties": {"density": {"bar": "met", "least_change_taken_as_resolved": "10%"}, "Young's modulus": {"bar": "missed, with an error in a change of 20%, against a bar of 13% and 44% for predicting no change", "least_change_taken_as_resolved": "22%"}, "refractive index": {"bar": "missed, with an error in a change of 11%, against a bar of 3.5% and 22% for predicting no change", "least_change_taken_as_resolved": "13%"}, "mean bond length": {"bar": "missed, with an error in a change of 2.7% among films, against a bar of 2% and 22% for predicting no change", "least_change_taken_as_resolved": "4%"}, "mean coordination number": {"bar": "missed, with an error in a change of 13% (15% among films), against a bar of 10% and 69% for predicting no change", "least_change_taken_as_resolved": "17%"}}, "failed": {"Tauc gap, between like materials": "an error in a change of 29%, against a bar of 9% and 24% for predicting no change"}}, "atoms_in_the_cell": {"Ge": 22, "S": 39, "Sb": 20, "Se": 19}, "density_g_per_cm3": 4.065, "youngs_modulus_gpa": 23.041, "mean_coordination": 2.66, "mean_bond_length_angstrom": 2.427, "formation_energy_ev_per_atom": -0.207, "static_dielectric_constant": 17.437, "refractive_index": 2.81, "tauc_gap_ev": 1.495, "bulk_modulus_gpa": 17.268, "shear_modulus_gpa": 9.017, "electronic_dielectric_constant": 7.66, "hse06_gap_between_levels_at_gamma_ev": 1.581, "failures": [], "structure_from_the_learned_potential": {"cubic_cell_side_angstrom": 14.024, "positions_angstrom": {"Ge": [[10.305, 6.489, 4.76], [2.825, 4.857, 5.025], [8.426, 11.783, 5.794], [1.12, 2.159, 6.563], [7.864, 1.181, 4.189], [11.394, 13.272, 10.821], [0.413, 5.196, 5.43], [13.703, 11.121, 4.365], [5.272, 11.983, 6.319], [4.097, 1.98, 13.128], [3.466, 11.632, 10.264], [10.912, 10.803, 13.434], [4.399, 5.311, 8.602], [10.665, 2.496, 10.839], [6.028, 8.532, 8.555], [12.703, 4.118, 4.048], [1.566, 12.192, 3.215], [1.814, 12.806, 6.776], [2.958, 3.001, 10.627], [3.144, 5.389, 0.819], [5.741, 11.754, 13.437], [7.516, 3.536, 9.759]], "S": [[10.575, 5.886, 13.917], [6.527, 5.5, 9.302], [5.543, 13.115, 1.161], [1.067, 9.965, 1.114], [3.156, 0.892, 11.336], [1.812, 9.735, 10.49], [0.923, 6.216, 0.952], [1.618, 0.603, 8.089], [12.814, 0.71, 9.961], [0.657, 13.578, 1.652], [9.646, 0.384, 11.487], [3.722, 10.811, 13.083], [5.354, 10.172, 10.167], [4.404, 3.953, 12.021], [13.617, 1.128, 5.237], [5.505, 9.612, 6.471], [0.05, 11.447, 6.607], [13.203, 8.282, 12.726], [11.221, 5.648, 10.557], [9.406, 12.205, 0.267], [3.373, 11.542, 7.8], [11.586, 5.796, 3.087], [4.149, 7.808, 0.996], [12.028, 2.758, 12.957], [6.554, 1.548, 9.55], [11.003, 5.972, 6.835], [3.653, 3.228, 8.545], [7.272, 12.381, 7.667], [0.205, 7.431, 5.86], [3.186, 6.531, 10.049], [3.747, 4.721, 3.004], [10.843, 11.821, 9.219], [10.261, 9.423, 11.773], [3.001, 2.664, 5.458], [6.243, 13.18, 11.842], [0.781, 3.519, 10.791], [9.252, 3.391, 8.418], [2.603, 8.937, 4.137], [0.211, 4.052, 7.38]], "Sb": [[0.033, 1.542, 12.072], [13.213, 9.527, 10.628], [3.288, 10.376, 2.243], [9.727, 10.991, 2.441], [7.799, 9.14, 5.457], [11.499, 2.423, 5.732], [8.789, 10.894, 10.284], [12.094, 8.14, 7.065], [12.587, 5.254, 12.616], [5.684, 7.078, 2.841], [9.242, 6.185, 11.906], [1.521, 8.073, 13.565], [1.375, 1.684, 2.612], [6.531, 0.818, 13.711], [11.694, 12.759, 3.674], [8.566, 4.296, 2.21], [0.253, 8.623, 3.397], [4.945, 8.732, 12.469], [2.077, 8.155, 8.553], [8.403, 0.976, 7.995]], "Se": [[7.481, 12.873, 3.835], [10.129, 1.751, 3.612], [4.233, 6.253, 6.418], [2.811, 13.518, 4.767], [7.072, 9.803, 13.494], [12.704, 12.123, 12.522], [6.893, 9.439, 3.003], [8.173, 5.459, 4.576], [6.66, 2.454, 2.553], [11.493, 9.475, 1.234], [13.266, 3.062, 2.01], [6.818, 1.897, 6.142], [10.718, 8.812, 4.677], [13.736, 7.195, 9.277], [8.576, 8.878, 8.696], [8.371, 3.647, 12.007], [2.098, 2.727, 0.273], [10.652, 12.537, 6.068], [6.965, 5.89, 0.893]]}}, "structure_relaxed_by_dft": {"cubic_cell_side_angstrom": 14.046, "positions_angstrom": {"Ge": [[10.371, 6.694, 4.98], [2.972, 4.795, 4.932], [8.466, 11.854, 5.84], [1.178, 2.198, 6.481], [7.962, 1.263, 4.289], [11.436, 13.19, 10.769], [0.596, 5.278, 5.328], [13.624, 11.107, 4.413], [5.265, 12.108, 6.362], [4.001, 1.985, 13.14], [3.333, 11.619, 10.244], [10.898, 10.953, 13.538], [4.44, 5.265, 8.552], [10.736, 2.368, 10.826], [5.89, 8.663, 8.538], [12.795, 4.274, 4.035], [1.418, 12.182, 3.154], [1.78, 12.852, 6.718], [2.977, 2.957, 10.567], [3.149, 5.523, 0.751], [5.726, 11.812, 13.458], [7.547, 3.539, 9.767]], "S": [[10.684, 5.565, 0.02], [6.531, 5.509, 9.401], [5.536, 13.13, 1.201], [0.985, 10.0, 0.934], [3.241, 0.855, 11.286], [1.871, 9.758, 10.387], [0.935, 6.288, 1.051], [1.667, 0.654, 8.022], [12.843, 0.583, 9.839], [0.56, 13.617, 1.592], [9.614, 0.249, 11.32], [3.718, 10.888, 13.017], [5.437, 10.383, 10.127], [4.38, 3.932, 11.997], [13.655, 1.184, 5.186], [5.457, 9.745, 6.442], [0.037, 11.458, 6.622], [12.99, 7.95, 12.768], [11.442, 5.383, 10.698], [9.349, 12.244, 0.396], [3.349, 11.62, 7.753], [11.614, 5.994, 3.236], [4.193, 7.859, 0.929], [12.139, 2.445, 12.971], [6.596, 1.548, 9.583], [10.948, 6.118, 7.078], [3.731, 3.164, 8.494], [7.323, 12.41, 7.752], [0.201, 7.413, 5.796], [3.204, 6.449, 9.984], [3.816, 4.695, 2.877], [10.906, 11.669, 9.206], [10.171, 9.527, 11.903], [3.085, 2.599, 5.37], [6.291, 13.288, 11.927], [0.77, 3.376, 10.66], [9.321, 3.394, 8.464], [2.597, 8.996, 4.06], [0.31, 4.106, 7.287]], "Sb": [[0.094, 1.347, 11.957], [12.536, 9.185, 10.604], [3.154, 10.391, 2.109], [9.754, 10.958, 2.571], [7.813, 9.178, 5.498], [11.643, 2.595, 5.8], [8.74, 10.955, 10.216], [12.01, 8.24, 7.809], [12.752, 4.996, 12.79], [5.722, 7.151, 2.782], [9.453, 5.98, 12.012], [1.325, 8.066, 13.46], [1.24, 1.734, 2.515], [6.463, 0.873, 13.798], [11.685, 12.829, 3.709], [8.666, 4.428, 2.391], [0.213, 8.556, 3.519], [4.934, 8.868, 12.264], [2.23, 8.233, 8.519], [8.497, 0.955, 8.08]], "Se": [[7.534, 12.983, 3.886], [10.222, 1.861, 3.718], [4.47, 6.124, 6.326], [2.769, 13.466, 4.656], [7.043, 9.857, 13.461], [12.682, 12.227, 12.59], [6.89, 9.518, 3.049], [8.229, 5.635, 4.728], [6.759, 2.554, 2.68], [11.513, 9.533, 1.247], [13.115, 3.119, 1.997], [6.883, 1.886, 6.249], [10.632, 9.017, 4.831], [13.959, 7.12, 9.196], [8.466, 8.821, 8.798], [8.444, 3.508, 12.013], [1.94, 2.742, 0.145], [10.669, 12.711, 6.114], [7.126, 5.944, 0.918]]}}, "run_times": ["melt and quench on a learned NEP in LAMMPS, and an anneal on PET-MAD-S 1.6, 6 runs (100 atoms): 959 to 1,001 s each on 4 vCPUs (AMD EPYC).", "r²SCAN+rVV10 relaxation in VASP, 6 runs (100 atoms): 412 to 3,378 s each on 16 vCPUs (AMD EPYC, Intel Xeon).", "r²SCAN response to a field in VASP, 4 runs (100 atoms): 1,427 to 3,302 s each on 16 vCPUs (AMD EPYC).", "r²SCAN+rVV10 force constants in VASP, 4 runs (100 atoms): 411 to 780 s each on 16 vCPUs (AMD EPYC, Intel Xeon).", "r²SCAN+rVV10 elastic constants in VASP, 5 runs (100 atoms): 642 to 1,162 s each on 16 vCPUs (AMD EPYC, Intel Xeon).", "HSE06 levels in VASP, 4 runs (100 atoms): 145 to 196 s each on 16 vCPUs (AMD EPYC, Intel Xeon).", "r²SCAN optical spectrum in VASP, 4 runs (100 atoms): 452 to 703 s each on 16 vCPUs (AMD EPYC, Intel Xeon).", "r²SCAN+rVV10 elastic constants in VASP, with no result: 233 s on 16 vCPUs (AMD EPYC)."]}